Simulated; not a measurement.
{"formula": "Mn2Fe21B6", "space_group": "Fm-3m", "property": "surface energy and work function", "of": {"face": "(1 0 0)", "terminations": ["2 Mn, with B at 0.27 Å beneath it as cut", "B, with 4 Fe at 0.57 Å beneath it as cut"]}, "method": {"name": "r²SCAN on a slab", "program": "dft", "known_error": "In our r²SCAN tests on four faces of Fe and Ni, work functions were 0.25 to 1.0 eV too low, and Fe's mean surface energy matched measurement; other magnets' are untested."}, "notes": ["The slab was started in the crystal's magnetic order, and no other was tried at the face.", "The surface stress is rough: in our test on one face of a metal, it went from 0.8 to 1.9 N/m with the mesh and the thickness.", "The moments are sizes, for each element's outermost atoms, however deep those lie. Each is within a sphere whose radius is about 0.4 of its atom's shortest bond, so a change in that bond at the face changes the value by that alone.", "The cut breaks 35.1 Fe–Fe (2.37 to 2.65 Å), 28.1 Mn–Fe (2.48 to 2.92 Å) and 14.0 Fe–B (2.14 Å) bonds per nm², for the two new faces together.", "The slab's two sides differ, so its energy and stress are their means, and any pair of numbers is in the order of the terminations.", "The slab is bare and stoichiometric. A learned potential (PET-OMat) chose its cut and starting positions, from which r²SCAN relaxed it, with its middle held. A reconstruction may have been missed, and no other thickness was tried.", "The remaining notes are on the crystal's structure and ground state.", "r²SCAN puts the magnetic metals Cr, Fe and Co too low in energy beside many of their compounds, so one that has been made can seem unstable, most of all where that element is among its competing phases.", "r²SCAN can give a metal moments that are too large, or that the real one lacks, and can choose the wrong order."], "caution": "The crystal's structure or ground state is in some doubt; see the notes after the results.", "structure": {"cell": {"a": 10.677}, "sites": [["Mn", "8c", 0.25, 0.25, 0.25], ["Fe", "4a", 0, 0, 0], ["Fe", "32f", 0.3841, 0.3841, 0.3841], ["Fe", "48h", 0, 0.1715, 0.1715], ["B", "24e", 0.2755, 0, 0]], "relaxed_in": "r²SCAN", "starting_structure": "a calculated one from the Alexandria database", "slab": {"atoms": 58, "thickness_A": 10.7, "surface_cell": {"a": 7.55, "b": 7.55, "gamma": 90.0}}}, "values": {"mean_surface_energy_J_per_m2": 2.62, "work_function_eV": [4.07, 4.5], "mean_tensile_surface_stress_averaged_over_directions_N_per_m": 2.2, "outer_atoms_move_out_from_slab_middle_A": [{"Mn": -0.12}, {"B": -0.36}], "moment_within_spheres_of_topmost_atoms_μB": [{"Mn": 4.03, "Fe": 2.9}, {"Mn": 3.82, "Fe": 2.94}], "their_moment_within_spheres_in_the_crystal_μB": [{"Mn": 3.81, "Fe": 2.58}, {"Mn": 3.81, "Fe": 2.58}]}, "ground_state": {"method": "r²SCAN", "program": "dft", "energy_above_hull_meV_per_atom": 52, "magnetic_order": "ferrimagnetic", "kind_of_order_is_decided_in_this_method": false}, "notes_on_the_results": {"notes": ["Another cut of this face gives 2.61 J/m².", "The remaining notes are on the crystal's structure and ground state.", "The magnetic order is undecided, since the lowest states are too close to rank with confidence."]}, "run_times": {"this_property": ["The learned potential PET-OMat, first guess at the structure, which DFT may not use (29 atoms): 14 s on 4 vCPUs (AMD EPYC).", "The learned potential PET-OMat, screening and relaxations of candidate slabs, 3 runs (at most 96 atoms): from 44 s (1 face) to 72 s (3 faces) on 16 vCPUs (AMD EPYC), summing to 3.0 min.", "r²SCAN relaxation in a fixed cell, 3 runs (spin-polarised, cell with vacuum): from 74 s (58 atoms, 25 k-points, 6 steps) to 3.1 min (87 atoms, 20 k-points, 5 steps) on 16 vCPUs (AMD EPYC), summing to 6.0 min.", "r²SCAN relaxation in a fixed cell (58 atoms, 25 k-points, spin-polarised, cell with vacuum, 6 steps): 8 s on one H100 GPU.", "r²SCAN single point, 4 runs (spin-polarised): from 3.7 min (58 atoms, 64 k-points, cell with vacuum) to 14 min (29 atoms, 832 k-points) on 4 vCPUs, summing to 40 min.", "r²SCAN single point, 2 runs (spin-polarised, cell with vacuum): 89 s (58 atoms, 64 k-points) and 6.0 min (87 atoms, 48 k-points) on 16 vCPUs.", "r²SCAN single point (58 atoms, 64 k-points, spin-polarised, cell with vacuum): 9 s on one H100 GPU.", "Together these used 7.1 vCPU-hours and 17 s of an H100.", "These runs were for 4 cuts of its faces together."]}}